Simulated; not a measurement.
{"formula": "CaAgAl", "space_group": "P-6m2", "property": "relaxed structure and formation energy", "method": {"name": "r²SCAN", "program": "dft", "known_error": "On alloys and other crystals with few anions or none in our tests, it missed measured formation enthalpies by 0.05 eV per atom and volumes by 1.5% on average. Its competing phases and elements may have used any of our builds. Put on one zero, their energies agreed within 0.13 meV per atom in nine of ten, but about one magnetic run in fifty ended in another state."}, "notes": ["A learned potential took the relaxation's first steps, and DFT finished it. No distortion of lower symmetry was looked for, except any that an order of spins or orbitals brings, so the crystal may be unstable against one.", "The hull is built from a list of measured and predicted phases of these elements, in the same method. Most of those were relaxed by a learned potential and then loosely by DFT, which in a few left the potential's cell as it was.", "In our tests the cohesive energies of 22 transition metals missed by 0.4 eV per atom on average, and a compound carries its elements' errors in proportion.", "The states at the Fermi level are averaged over about 0.1 eV.", "The formation energy is relative to fcc Ca, fcc Ag and fcc Al."], "structure": {"cell": {"a": 4.644, "c": 3.679}, "sites": [["Ca", "1a", 0, 0, 0], ["Ag", "1d", "1/3", "2/3", 0.5], ["Al", "1f", "2/3", "1/3", 0.5]], "relaxed_in": "r²SCAN", "before_relaxation": {"source": "a calculated one from the Alexandria database", "space_group": "P-6m2", "cell": {"a": 4.658, "c": 3.71}, "sites": [["Ca", "1a", 0, 0, 0], ["Ag", "1d", "1/3", "2/3", 0.5], ["Al", "1f", "2/3", "1/3", 0.5]]}}, "values": {"formation_energy_eV_per_atom": -0.286, "energy_above_hull_meV_per_atom": 56, "cohesive_energy_eV_per_atom": 3.13, "band_gap_eV": 0.0, "states_at_fermi_level_per_eV_per_atom": 0.5, "unenhanced_sommerfeld_coefficient_mJ_per_K2_per_mol_of_atoms": 1.17, "density_g_per_cm3": 4.23, "volume_Å3_per_atom": 22.91, "magnetic_order": "none", "dimensions_of_bonding": 3, "is_polar": false, "nearest_neighbours_Å": {"Ag–Al": 2.68, "Ca–Al": 3.25}, "neighbours": {"Ca": "6 Al at 3.25 Å, 6 Ag at 3.25 Å and 2 Ca at 3.68 Å", "Ag": "3 Al at 2.68 Å and 6 Ca at 3.25 Å", "Al": "3 Ag at 2.68 Å and 6 Ca at 3.25 Å"}, "shortest_distances_of_other_pairs_Å": {"Ag–Ag": 3.68, "Al–Al": 3.68}, "lowest_mixture_of_other_formulas": [{"formula": "Ca2AgAl3", "space_group": "P6_3/mmc", "share_of_atoms": 0.5, "formation_energy_eV_per_atom": -0.367, "structure_is_from": "Alexandria"}, {"formula": "Ca2Ag3Al", "space_group": "P6_3/mmc", "share_of_atoms": 0.5, "formation_energy_eV_per_atom": -0.317, "structure_is_from": "Alexandria"}], "energy_above_that_mixture_meV_per_atom": 56}, "notes_on_the_results": {"notes": ["Another structure of this formula, one built by analogy with a form of CaAuAl, in space group Pnma, lies 55 meV per atom below the crystal. That structure has a formation energy of −0.341 eV per atom and 22.1 Å³ per atom, and is listed with 12 atoms in its primitive cell. On its own mesh of k-points, that structure's gap is zero in r²SCAN.", "No lower state came from starting with parallel or opposed spins."]}, "run_times": {"relaxation_and_ground_state": ["The learned potential PET-MAD, first guess at the structure, which DFT may not use (3 atoms): 12 s on 4 vCPUs (AMD EPYC).", "r²SCAN single point, 9 runs: from 6 s (3 atoms, 768 k-points, light settings) to 35 s (6 atoms, 320 k-points, spin-polarised, light settings) on 4 vCPUs (Intel Xeon), summing to 2.4 min.", "r²SCAN relaxation (3 atoms, 640 k-points, 5 steps): 13 s on 4 vCPUs (Intel Xeon).", "r²SCAN relaxation (3 atoms, 3,528 k-points, 5 steps): 17 s on 16 vCPUs (Intel Xeon).", "r²SCAN single point with band energies (3 atoms, 891 k-points, bands at 248 k-points): 14 s on 4 vCPUs (Intel Xeon).", "Together these used 17 vCPU-minutes."]}}